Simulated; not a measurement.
{"series": "the dangling bonds of one stack, in a stack of Al₂O₃ on In₀.₅Ga₀.₅As(110)", "what_changes": "its site", "about": "These values are gathered from the members' own records, and the series may have further members that aren't given here. A pair of members is compared in the methods that have both. The methods disagree on it if two put it in opposite orders, each by more than any stated margin, and it's otherwise too close to tell if one is within that margin. Signs are counted likewise. A percentage is null where the mean size is within the margin. Agreement between methods doesn't show that they're right.", "quantities": [{"quantity": "the level 0/−1, in eV over the valence edge of In₀.₅Ga₀.₅As", "methods_and_checks": ["Plane-wave PAW DFT, with waves that fade out about a cutoff of 510 eV and end at 561, the one k-point (¼, ¼, ¼) and 0.01 eV of Gaussian smearing. The meta-GGA r²SCAN and the screened hybrid HSE06 each relaxed all the atoms, at a fixed lattice. Each cell is a periodic stack of 200 to 350 atoms or so, and a charge's images are corrected for in a model of layered dielectrics. Each charge has the lowest form that a search found near that site with the charge kept at the defect. Where a level lies outside the stack's gap, one of its charges is only metastable, and may lie several eV over a form that gives its carrier to the bands. A layer's band edges are calculated apart, in the same functional on a k-mesh, and lined up by the potential at its inner atoms. They are the bulk material's, and lack a thin layer's confinement, though a monolayer's are those of the lone sheet. A crystal's have r²SCAN's shift from spin–orbit coupling, which nothing else has, and a glass's lie in the tails of its bands. Against 10 measured levels of dangling bonds at Si and SiC under SiO₂, HSE06 was 0.58 eV off on average (28% of the gap). That failed our check, as it did no better between like cases than predicting no change. On Si its +1/0 levels were on average 0.31 eV too low (28%), and its 0/−1 levels 0.13 eV too high (12%). On SiC those of a C adatom over a second-layer C, which may not be the measured centre, were 2.01 eV too high (62%). Against 46 measured levels of main-group defects in bulk crystals, placed in the middle of such stacks' channels, HSE06 gave a value for 43, and was 0.13 eV off on average (7% of the gap). That missed our marks, but beat predicting no change between like cases. Against 24 measured levels of transition metals placed likewise, HSE06 was 0.18 eV off on average (13% of the gap). That passed our check. Against 9 measured levels in insulators, which are less surely assigned, HSE06 gave a value for 7, and was 0.54 eV off on average (8% of the insulator's calculated gap), mostly too low. That missed our marks, but beat predicting no change between like cases. Against 36 measured valence offsets at insulators, HSE06 was 0.73 eV off on average (36% of their size), mostly too low. That missed our marks, but beat predicting no change between like cases. HSE06's isotropic hyperfine couplings were a median of 22% from 9 measured ones. That missed our marks, but beat predicting no change between like cases. On Al₂O₃ on In₀.₅Ga₀.₅As(110): Its faces' As was allowed to bond to the film's metal but not to O, which sets a large dipole. Six As and two Ga atoms there are threefold. In HSE06 the film's bands, and probably its defects' levels with them, lie 1.5 eV lower against the channel than on a cation-terminated (001) face, and the barrier for electrons is 1.2 eV in place of 2.8. Measured barriers are nearer the latter."], "members": [{"member": "a dangling bond on As, backed by two Ga and one In, 0.6 Å into the In₀.₅Ga₀.₅As from interface 1, the upper (110) face of In₀.₅Ga₀.₅As under Al₂O₃ (at H112)", "note": "In HSE06's charge 0 and −1 every held start rebonded, so that the defect left the site at which it was made, or spread into the glass.", "HSE06": 0.0, "HISS": 0.11, "TASK": -0.17, "r²SCAN": -0.19}, {"member": "a dangling bond on As, backed by two Ga and one In, 1.0 Å into the In₀.₅Ga₀.₅As from interface 2, the lower (110) face of In₀.₅Ga₀.₅As under Al₂O₃ (at H120)", "HSE06": -0.12, "HISS": 0.01, "TASK": -0.2}, {"member": "a dangling bond on Ga, backed by three As, 0.8 Å into the In₀.₅Ga₀.₅As from interface 2, the lower (110) face of In₀.₅Ga₀.₅As under Al₂O₃ (at H118)", "HSE06": 1.24, "HISS": 1.52, "TASK": 1.29, "r²SCAN": 0.99}, {"member": "a dangling bond on Ga, backed by three As, 1.1 Å into the In₀.₅Ga₀.₅As from interface 1, the upper (110) face of In₀.₅Ga₀.₅As under Al₂O₃ (at H110)", "note": "In HSE06 these two charges are never the lowest together.", "HSE06": 0.83, "HISS": 1.06, "TASK": 0.84, "r²SCAN": 0.64}], "agreement": {"margin": 0.05, "HISS against HSE06": {"on_each_member's_sign": {"agree": 2, "disagree": 0, "too_close_to_tell": 2}, "on_each_pair's_order": {"agree": 6, "disagree": 0}, "mean_difference": 0.188, "mean_absolute_difference_as_percent_of_the_mean_size": 34.2, "mean_absolute_difference_in_changes_between_members_as_percent_of_their_mean_size": 12.4}, "TASK against HSE06": {"on_each_member's_sign": {"agree": 3, "disagree": 0, "too_close_to_tell": 1}, "on_each_pair's_order": {"agree": 5, "disagree": 0, "too_close_to_tell": 1}, "mean_difference": -0.0475, "mean_absolute_difference_as_percent_of_the_mean_size": 14.2, "mean_absolute_difference_in_changes_between_members_as_percent_of_their_mean_size": 15.3}, "r²SCAN against HSE06": {"on_each_member's_sign": {"agree": 2, "disagree": 0, "too_close_to_tell": 1}, "on_each_pair's_order": {"agree": 3, "disagree": 0}, "mean_difference": -0.21, "mean_absolute_difference_as_percent_of_the_mean_size": 30.4, "mean_absolute_difference_in_changes_between_members_as_percent_of_their_mean_size": 4.8}}}, {"quantity": "the formation energy of charge 0, in eV, from the site with its H, with atoms exchanged with their elements", "methods_and_checks": ["Plane-wave PAW DFT, with waves that fade out about a cutoff of 510 eV and end at 561, the one k-point (¼, ¼, ¼) and 0.01 eV of Gaussian smearing. The meta-GGA r²SCAN and the screened hybrid HSE06 each relaxed all the atoms, at a fixed lattice. Each cell is a periodic stack of 200 to 350 atoms or so, and a charge's images are corrected for in a model of layered dielectrics. Each charge has the lowest form that a search found near that site with the charge kept at the defect. Where a level lies outside the stack's gap, one of its charges is only metastable, and may lie several eV over a form that gives its carrier to the bands. A layer's band edges are calculated apart, in the same functional on a k-mesh, and lined up by the potential at its inner atoms. They are the bulk material's, and lack a thin layer's confinement, though a monolayer's are those of the lone sheet. A crystal's have r²SCAN's shift from spin–orbit coupling, which nothing else has, and a glass's lie in the tails of its bands. Against 10 measured levels of dangling bonds at Si and SiC under SiO₂, HSE06 was 0.58 eV off on average (28% of the gap). That failed our check, as it did no better between like cases than predicting no change. On Si its +1/0 levels were on average 0.31 eV too low (28%), and its 0/−1 levels 0.13 eV too high (12%). On SiC those of a C adatom over a second-layer C, which may not be the measured centre, were 2.01 eV too high (62%). Against 46 measured levels of main-group defects in bulk crystals, placed in the middle of such stacks' channels, HSE06 gave a value for 43, and was 0.13 eV off on average (7% of the gap). That missed our marks, but beat predicting no change between like cases. Against 24 measured levels of transition metals placed likewise, HSE06 was 0.18 eV off on average (13% of the gap). That passed our check. Against 9 measured levels in insulators, which are less surely assigned, HSE06 gave a value for 7, and was 0.54 eV off on average (8% of the insulator's calculated gap), mostly too low. That missed our marks, but beat predicting no change between like cases. Against 36 measured valence offsets at insulators, HSE06 was 0.73 eV off on average (36% of their size), mostly too low. That missed our marks, but beat predicting no change between like cases. HSE06's isotropic hyperfine couplings were a median of 22% from 9 measured ones. That missed our marks, but beat predicting no change between like cases. On Al₂O₃ on In₀.₅Ga₀.₅As(110): Its faces' As was allowed to bond to the film's metal but not to O, which sets a large dipole. Six As and two Ga atoms there are threefold. In HSE06 the film's bands, and probably its defects' levels with them, lie 1.5 eV lower against the channel than on a cation-terminated (001) face, and the barrier for electrons is 1.2 eV in place of 2.8. Measured barriers are nearer the latter."], "members": [{"member": "a dangling bond on As, backed by two Ga and one In, 0.6 Å into the In₀.₅Ga₀.₅As from interface 1, the upper (110) face of In₀.₅Ga₀.₅As under Al₂O₃ (at H112)", "note": "In HSE06's charge 0 and −1 every held start rebonded, so that the defect left the site at which it was made, or spread into the glass.", "HISS": -0.02}, {"member": "a dangling bond on As, backed by two Ga and one In, 1.0 Å into the In₀.₅Ga₀.₅As from interface 2, the lower (110) face of In₀.₅Ga₀.₅As under Al₂O₃ (at H120)", "HSE06": 0.27, "HISS": 0.28}, {"member": "a dangling bond on Ga, backed by three As, 0.8 Å into the In₀.₅Ga₀.₅As from interface 2, the lower (110) face of In₀.₅Ga₀.₅As under Al₂O₃ (at H118)", "HSE06": 0.77, "HISS": 0.86, "r²SCAN": 0.75}, {"member": "a dangling bond on Ga, backed by three As, 1.1 Å into the In₀.₅Ga₀.₅As from interface 1, the upper (110) face of In₀.₅Ga₀.₅As under Al₂O₃ (at H110)", "HSE06": 0.66, "HISS": 0.79, "r²SCAN": 0.65}]}, {"quantity": "the formation energy of charge −1, in eV, from the site with its H, with atoms exchanged with their elements and the Fermi level at the valence edge of In₀.₅Ga₀.₅As", "methods_and_checks": ["Plane-wave PAW DFT, with waves that fade out about a cutoff of 510 eV and end at 561, the one k-point (¼, ¼, ¼) and 0.01 eV of Gaussian smearing. The meta-GGA r²SCAN and the screened hybrid HSE06 each relaxed all the atoms, at a fixed lattice. Each cell is a periodic stack of 200 to 350 atoms or so, and a charge's images are corrected for in a model of layered dielectrics. Each charge has the lowest form that a search found near that site with the charge kept at the defect. Where a level lies outside the stack's gap, one of its charges is only metastable, and may lie several eV over a form that gives its carrier to the bands. A layer's band edges are calculated apart, in the same functional on a k-mesh, and lined up by the potential at its inner atoms. They are the bulk material's, and lack a thin layer's confinement, though a monolayer's are those of the lone sheet. A crystal's have r²SCAN's shift from spin–orbit coupling, which nothing else has, and a glass's lie in the tails of its bands. Against 10 measured levels of dangling bonds at Si and SiC under SiO₂, HSE06 was 0.58 eV off on average (28% of the gap). That failed our check, as it did no better between like cases than predicting no change. On Si its +1/0 levels were on average 0.31 eV too low (28%), and its 0/−1 levels 0.13 eV too high (12%). On SiC those of a C adatom over a second-layer C, which may not be the measured centre, were 2.01 eV too high (62%). Against 46 measured levels of main-group defects in bulk crystals, placed in the middle of such stacks' channels, HSE06 gave a value for 43, and was 0.13 eV off on average (7% of the gap). That missed our marks, but beat predicting no change between like cases. Against 24 measured levels of transition metals placed likewise, HSE06 was 0.18 eV off on average (13% of the gap). That passed our check. Against 9 measured levels in insulators, which are less surely assigned, HSE06 gave a value for 7, and was 0.54 eV off on average (8% of the insulator's calculated gap), mostly too low. That missed our marks, but beat predicting no change between like cases. Against 36 measured valence offsets at insulators, HSE06 was 0.73 eV off on average (36% of their size), mostly too low. That missed our marks, but beat predicting no change between like cases. HSE06's isotropic hyperfine couplings were a median of 22% from 9 measured ones. That missed our marks, but beat predicting no change between like cases. On Al₂O₃ on In₀.₅Ga₀.₅As(110): Its faces' As was allowed to bond to the film's metal but not to O, which sets a large dipole. Six As and two Ga atoms there are threefold. In HSE06 the film's bands, and probably its defects' levels with them, lie 1.5 eV lower against the channel than on a cation-terminated (001) face, and the barrier for electrons is 1.2 eV in place of 2.8. Measured barriers are nearer the latter."], "members": [{"member": "a dangling bond on As, backed by two Ga and one In, 0.6 Å into the In₀.₅Ga₀.₅As from interface 1, the upper (110) face of In₀.₅Ga₀.₅As under Al₂O₃ (at H112)", "note": "In HSE06's charge 0 and −1 every held start rebonded, so that the defect left the site at which it was made, or spread into the glass.", "HISS": 0.08, "r²SCAN": -0.44}, {"member": "a dangling bond on As, backed by two Ga and one In, 1.0 Å into the In₀.₅Ga₀.₅As from interface 2, the lower (110) face of In₀.₅Ga₀.₅As under Al₂O₃ (at H120)", "HSE06": 0.14, "HISS": 0.29, "r²SCAN": -0.08}, {"member": "a dangling bond on Ga, backed by three As, 0.8 Å into the In₀.₅Ga₀.₅As from interface 2, the lower (110) face of In₀.₅Ga₀.₅As under Al₂O₃ (at H118)", "HSE06": 2.01, "HISS": 2.39, "r²SCAN": 1.74}, {"member": "a dangling bond on Ga, backed by three As, 1.1 Å into the In₀.₅Ga₀.₅As from interface 1, the upper (110) face of In₀.₅Ga₀.₅As under Al₂O₃ (at H110)", "HSE06": 1.49, "HISS": 1.85, "r²SCAN": 1.29}]}, {"quantity": "the level +1/0, in eV over the valence edge of In₀.₅Ga₀.₅As", "methods_and_checks": ["Plane-wave PAW DFT, with waves that fade out about a cutoff of 510 eV and end at 561, the one k-point (¼, ¼, ¼) and 0.01 eV of Gaussian smearing. The meta-GGA r²SCAN and the screened hybrid HSE06 each relaxed all the atoms, at a fixed lattice. Each cell is a periodic stack of 200 to 350 atoms or so, and a charge's images are corrected for in a model of layered dielectrics. Each charge has the lowest form that a search found near that site with the charge kept at the defect. Where a level lies outside the stack's gap, one of its charges is only metastable, and may lie several eV over a form that gives its carrier to the bands. A layer's band edges are calculated apart, in the same functional on a k-mesh, and lined up by the potential at its inner atoms. They are the bulk material's, and lack a thin layer's confinement, though a monolayer's are those of the lone sheet. A crystal's have r²SCAN's shift from spin–orbit coupling, which nothing else has, and a glass's lie in the tails of its bands. Against 10 measured levels of dangling bonds at Si and SiC under SiO₂, HSE06 was 0.58 eV off on average (28% of the gap). That failed our check, as it did no better between like cases than predicting no change. On Si its +1/0 levels were on average 0.31 eV too low (28%), and its 0/−1 levels 0.13 eV too high (12%). On SiC those of a C adatom over a second-layer C, which may not be the measured centre, were 2.01 eV too high (62%). Against 46 measured levels of main-group defects in bulk crystals, placed in the middle of such stacks' channels, HSE06 gave a value for 43, and was 0.13 eV off on average (7% of the gap). That missed our marks, but beat predicting no change between like cases. Against 24 measured levels of transition metals placed likewise, HSE06 was 0.18 eV off on average (13% of the gap). That passed our check. Against 9 measured levels in insulators, which are less surely assigned, HSE06 gave a value for 7, and was 0.54 eV off on average (8% of the insulator's calculated gap), mostly too low. That missed our marks, but beat predicting no change between like cases. Against 36 measured valence offsets at insulators, HSE06 was 0.73 eV off on average (36% of their size), mostly too low. That missed our marks, but beat predicting no change between like cases. HSE06's isotropic hyperfine couplings were a median of 22% from 9 measured ones. That missed our marks, but beat predicting no change between like cases. On Al₂O₃ on In₀.₅Ga₀.₅As(110): Its faces' As was allowed to bond to the film's metal but not to O, which sets a large dipole. Six As and two Ga atoms there are threefold. In HSE06 the film's bands, and probably its defects' levels with them, lie 1.5 eV lower against the channel than on a cation-terminated (001) face, and the barrier for electrons is 1.2 eV in place of 2.8. Measured barriers are nearer the latter."], "members": [{"member": "a dangling bond on Ga, backed by three As, 0.8 Å into the In₀.₅Ga₀.₅As from interface 2, the lower (110) face of In₀.₅Ga₀.₅As under Al₂O₃ (at H118)", "HSE06": 1.23, "HISS": 1.44, "TASK": 1.09, "r²SCAN": 0.91}, {"member": "a dangling bond on Ga, backed by three As, 1.1 Å into the In₀.₅Ga₀.₅As from interface 1, the upper (110) face of In₀.₅Ga₀.₅As under Al₂O₃ (at H110)", "note": "In HSE06 these two charges are never the lowest together.", "HSE06": 1.02, "HISS": 1.18, "TASK": 0.91, "r²SCAN": 0.73}], "agreement": {"margin": 0.05, "HISS against HSE06": {"on_each_member's_sign": {"agree": 2, "disagree": 0}, "on_each_pair's_order": {"agree": 1, "disagree": 0}, "mean_difference": 0.185, "mean_absolute_difference_as_percent_of_the_mean_size": 16.4, "mean_absolute_difference_in_changes_between_members_as_percent_of_their_mean_size": 23.8}, "TASK against HSE06": {"on_each_member's_sign": {"agree": 2, "disagree": 0}, "on_each_pair's_order": {"agree": 1, "disagree": 0}, "mean_difference": -0.125, "mean_absolute_difference_as_percent_of_the_mean_size": 11.1, "mean_absolute_difference_in_changes_between_members_as_percent_of_their_mean_size": 14.3}, "r²SCAN against HSE06": {"on_each_member's_sign": {"agree": 2, "disagree": 0}, "on_each_pair's_order": {"agree": 1, "disagree": 0}, "mean_difference": -0.305, "mean_absolute_difference_as_percent_of_the_mean_size": 27.1, "mean_absolute_difference_in_changes_between_members_as_percent_of_their_mean_size": 14.3}}}, {"quantity": "the formation energy of charge +1, in eV, from the site with its H, with atoms exchanged with their elements and the Fermi level at the valence edge of In₀.₅Ga₀.₅As", "methods_and_checks": ["Plane-wave PAW DFT, with waves that fade out about a cutoff of 510 eV and end at 561, the one k-point (¼, ¼, ¼) and 0.01 eV of Gaussian smearing. The meta-GGA r²SCAN and the screened hybrid HSE06 each relaxed all the atoms, at a fixed lattice. Each cell is a periodic stack of 200 to 350 atoms or so, and a charge's images are corrected for in a model of layered dielectrics. Each charge has the lowest form that a search found near that site with the charge kept at the defect. Where a level lies outside the stack's gap, one of its charges is only metastable, and may lie several eV over a form that gives its carrier to the bands. A layer's band edges are calculated apart, in the same functional on a k-mesh, and lined up by the potential at its inner atoms. They are the bulk material's, and lack a thin layer's confinement, though a monolayer's are those of the lone sheet. A crystal's have r²SCAN's shift from spin–orbit coupling, which nothing else has, and a glass's lie in the tails of its bands. Against 10 measured levels of dangling bonds at Si and SiC under SiO₂, HSE06 was 0.58 eV off on average (28% of the gap). That failed our check, as it did no better between like cases than predicting no change. On Si its +1/0 levels were on average 0.31 eV too low (28%), and its 0/−1 levels 0.13 eV too high (12%). On SiC those of a C adatom over a second-layer C, which may not be the measured centre, were 2.01 eV too high (62%). Against 46 measured levels of main-group defects in bulk crystals, placed in the middle of such stacks' channels, HSE06 gave a value for 43, and was 0.13 eV off on average (7% of the gap). That missed our marks, but beat predicting no change between like cases. Against 24 measured levels of transition metals placed likewise, HSE06 was 0.18 eV off on average (13% of the gap). That passed our check. Against 9 measured levels in insulators, which are less surely assigned, HSE06 gave a value for 7, and was 0.54 eV off on average (8% of the insulator's calculated gap), mostly too low. That missed our marks, but beat predicting no change between like cases. Against 36 measured valence offsets at insulators, HSE06 was 0.73 eV off on average (36% of their size), mostly too low. That missed our marks, but beat predicting no change between like cases. HSE06's isotropic hyperfine couplings were a median of 22% from 9 measured ones. That missed our marks, but beat predicting no change between like cases. On Al₂O₃ on In₀.₅Ga₀.₅As(110): Its faces' As was allowed to bond to the film's metal but not to O, which sets a large dipole. Six As and two Ga atoms there are threefold. In HSE06 the film's bands, and probably its defects' levels with them, lie 1.5 eV lower against the channel than on a cation-terminated (001) face, and the barrier for electrons is 1.2 eV in place of 2.8. Measured barriers are nearer the latter."], "members": [{"member": "a dangling bond on Ga, backed by three As, 0.8 Å into the In₀.₅Ga₀.₅As from interface 2, the lower (110) face of In₀.₅Ga₀.₅As under Al₂O₃ (at H118)", "HSE06": -0.46, "HISS": -0.57}, {"member": "a dangling bond on Ga, backed by three As, 1.1 Å into the In₀.₅Ga₀.₅As from interface 1, the upper (110) face of In₀.₅Ga₀.₅As under Al₂O₃ (at H110)", "HSE06": -0.36, "HISS": -0.39, "r²SCAN": -0.08}]}]}